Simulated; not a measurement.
{"material": "amorphous SiO₂/largely crystalline HfO₂ with an oxide layer of Ta, at 3.6×10¹⁴ cations/cm²", "family": "thinner and thicker dipole layers between amorphous silica and largely crystalline hafnia", "design": {"dopant": "Ta", "codopant": null, "share": 50, "cations": 4}, "added_cations_1e14_per_cm2": {"Ta": 3.63}, "method": "Learned potentials made this structure. NEP89 quenched the two films, and PET-MAD relaxed them, and then, with every mass set to 25 u, melted the middle of the stack at 5000 K, held it at 3200 K for 4.5 ps, cooled it to 1400 K in 9 ps and then to 100 K, and relaxed it. r²SCAN at 500 eV (PAW, Γ point, dipole correction) then relaxed it for up to 12 steps, towards 0.12 eV/Å. Atoms tagged 0 stayed where the potentials put them, and those tagged 2 moved as one body. The undoped stacks' and crystalline oxides' values were calculated beforehand in the DFT code, with the same PAW files. A threshold shift is the vacuum step of a blank, which is the same stack with a layer of HfO₂, less this stack's. The blank's layer has as many cations as this one. What HSE06 adds to the blank is taken from a blank with eight. No cell was tested for whether bonds still join the silica to the hafnia.", "check_against_measurements": "At this dose the method failed its check. With La, Al and Y, mean shifts from the blank were 0.165 V off, where predicting no shift gives 0.166, though the three came out in the measured order. From the stack with no layer, which wasn't the check's zero, they were 0.05 V off. The measured values were interpolated or scaled from other doses, and the other elements and quantities are unchecked at this one. Measured with Ta alone, in other stacks: about +0.1 V from a cap of unknown dose (Sato et al., VLSI Symposium 2008).", "limits": "There is no silicon channel, gate metal or fixed charge, and the layer was put at the interface by hand. The potentials have no explicit long-range electrostatics. PET-MAD's energies favour large dipoles more than r²SCAN's do, so it probably exaggerates differences between layers. The slab's free faces can set its gap. The melt's height is fixed by an assumed volume for each oxide, which the added thickness mostly repeats.", "note": "This is one small glass. Its step scatters from glass to glass by 0.6 to 1.2 V, depending on the layer, so only the mean of many is a prediction. A state's shares are as the DFT code divides it among the atoms, and another division would give other shares.", "zero_of_the_shifts": "The blank only adds HfO₂ to HfO₂, which should shift nothing, yet its vacuum step lies 0.21 ± 0.05 V from that of the stack with no layer, for an unknown cause. So the zero of these shifts is unsure by about that much, and those from the blank were mostly more negative than the measured ones.", "threshold_shift_of_all_cells_V": {"mean": -0.264, "standard_error": 0.068, "cells": 128, "mean_from_the_stack_with_no_layer": -0.051}, "r2SCAN": {"vacuum_step_hafnia_less_silica_eV": -0.921, "slab_gap_eV": 3.473, "highest_filled_state_shares": {"O": 0.95, "Si": 0.0, "Hf": 0.05, "Ta": 0.0}, "lowest_empty_state_shares": {"O": 0.33, "Si": 0.02, "Hf": 0.04, "Ta": 0.62}, "threshold_shift_V": -0.393, "largest_force_left_eV_per_angstrom": 0.103, "dopants": {"Ta": {"effective_coordination_number": 4.71, "oxygen_bond_angstrom": 1.917, "share_of_its_oxygens_on_Si": 0.4, "share_of_its_oxygens_on_Hf": 0.6}}, "Si_O_Si_bridges": 42, "oxygens_on_one_Si": 12, "O_O_bonds": 0}, "structure_from_the_learned_potentials": {"cell_angstrom": [10.5, 10.5, 28.0], "elements": "O Si O Si O O O Si Si Si Si O O O O O O O Si O O O O O O O O Si Si O O O Si Si Si Si O O O O O Si O Si Si O O Si O O O Si Si Si O O Si O O O O O O O O O O Si Si O O Si O O O O Hf O Hf O Hf O O O O O O O Hf O O O O Hf O Hf Hf Hf Hf Hf O O O O O O O O Hf Hf O O O O O O O O Hf Hf O O Hf O Hf O O Hf O Hf O Hf O O Hf O Hf O Hf Hf O Hf O O O O O O O O Ta O Ta Ta O O O Ta", "tags": "11100011011101111000110011011101001011001111000111100000000100000100000112211211111112122112122122112222121111211122211212222222211211212212112211111111111111", "positions_angstrom": [[8.414, 5.134, 12.579], [2.031, 2.031, 13.517], [6.184, 2.677, 9.396], [8.991, 2.382, 6.284], [5.299, 9.043, 7.183], [9.316, 6.219, 5.198], [1.114, 0.705, 13.348], [6.826, 9.105, 12.297], [4.609, 7.704, 7.766], [1.888, 4.346, 11.472], [4.889, 3.187, 10.176], [1.918, 0.041, 10.263], [9.418, 9.768, 7.546], [7.367, 0.094, 12.031], [6.889, 5.846, 9.627], [3.142, 5.062, 12.218], [4.438, 4.708, 9.615], [3.86, 3.095, 8.072], [1.38, 1.75, 6.643], [6.755, 5.609, 5.191], [1.618, 2.846, 14.842], [4.753, 7.558, 9.366], [10.026, 8.776, 5.197], [5.055, 3.831, 5.932], [5.289, 3.565, 11.691], [8.372, 1.303, 9.94], [8.08, 2.36, 7.638], [4.756, 4.964, 12.357], [9.498, 4.693, 11.441], [7.964, 8.301, 13.22], [10.437, 7.407, 7.396], [3.555, 1.458, 13.666], [5.292, 5.45, 5.864], [2.692, 6.386, 6.215], [2.782, 1.045, 9.353], [8.342, 5.941, 8.824], [5.332, 6.31, 11.688], [9.358, 5.326, 9.911], [0.071, 2.704, 6.557], [8.96, 0.892, 5.58], [1.996, 4.312, 9.802], [1.282, 9.615, 13.551], [9.433, 3.082, 11.393], [0.776, 9.56, 10.804], [9.948, 10.167, 6.048], [8.339, 5.241, 7.383], [8.464, 3.611, 5.365], [7.316, 1.674, 8.848], [10.106, 10.469, 11.442], [1.379, 8.817, 12.125], [3.653, 2.087, 10.283], [4.161, 2.634, 6.55], [5.199, 0.071, 7.698], [8.218, 5.172, 5.764], [0.951, 0.298, 6.045], [2.693, 2.35, 5.878], [10.4, 7.28, 5.765], [2.547, 5.174, 7.308], [3.906, 0.121, 8.677], [0.042, 8.628, 9.703], [8.208, 7.57, 8.665], [5.4, 6.366, 7.231], [3.919, 6.022, 5.181], [6.625, 0.3, 8.406], [1.715, 1.569, 8.207], [10.434, 9.1, 14.353], [4.995, 1.237, 6.572], [9.597, 8.398, 8.396], [3.162, 4.442, 8.636], [3.12, 7.67, 7.109], [1.366, 6.71, 5.364], [5.934, 6.953, 10.343], [2.076, 7.153, 16.18], [1.863, 9.767, 22.815], [1.864, 6.269, 22.819], [5.293, 4.618, 17.054], [4.003, 4.495, 18.662], [1.861, 2.766, 22.815], [7.338, 4.945, 14.244], [10.235, 6.358, 18.798], [6.689, 3.127, 17.638], [2.703, 3.407, 17.744], [5.428, 9.457, 19.13], [5.543, 6.293, 19.163], [0.109, 4.367, 16.992], [4.268, 4.519, 20.806], [7.211, 6.636, 15.298], [9.518, 4.524, 20.804], [3.014, 8.018, 22.391], [6.738, 1.218, 17.043], [4.795, 10.125, 16.085], [9.521, 8.017, 20.806], [9.6, 1.634, 16.706], [3.01, 1.017, 22.388], [6.789, 1.02, 21.002], [0.46, 6.353, 16.708], [0.428, 9.767, 21.286], [5.679, 6.268, 21.29], [6.413, 9.676, 17.422], [9.325, 8.367, 18.73], [9.515, 1.023, 20.803], [1.543, 4.519, 21.001], [9.554, 9.771, 22.754], [9.552, 2.771, 22.755], [7.827, 4.949, 17.817], [9.556, 6.269, 22.761], [6.696, 8.283, 10.92], [8.122, 10.074, 18.622], [1.812, 9.199, 16.509], [9.511, 4.323, 18.709], [6.793, 4.52, 21.0], [7.671, 7.858, 17.689], [0.283, 2.696, 19.079], [2.558, 9.43, 14.545], [4.264, 1.018, 20.805], [7.115, 6.268, 22.818], [4.305, 9.77, 22.763], [0.118, 9.864, 19.187], [8.041, 1.375, 15.351], [8.26, 1.019, 22.387], [2.738, 9.002, 18.228], [4.305, 6.266, 22.759], [8.264, 8.018, 22.389], [1.548, 8.018, 20.999], [3.011, 4.516, 22.389], [7.112, 2.771, 22.816], [6.795, 8.017, 21.001], [5.675, 2.77, 21.289], [7.114, 9.767, 22.816], [9.486, 1.058, 18.675], [1.563, 0.627, 16.827], [5.676, 9.768, 21.29], [8.22, 2.702, 18.907], [9.727, 6.531, 15.157], [0.425, 2.769, 21.286], [7.506, 3.397, 15.52], [8.262, 4.519, 22.389], [1.539, 1.018, 20.999], [1.228, 2.558, 16.76], [0.427, 6.27, 21.29], [5.412, 3.013, 19.133], [6.44, 6.33, 17.228], [4.27, 8.024, 20.808], [4.302, 2.768, 22.758], [6.229, 1.116, 14.343], [0.521, 5.13, 11.833], [7.917, 9.675, 15.694], [5.425, 9.239, 13.136], [8.924, 1.659, 13.632], [5.083, 7.853, 17.135], [4.074, 7.863, 18.783], [3.002, 6.286, 18.789], [4.734, 0.104, 14.315], [8.873, 1.274, 11.77], [1.804, 2.868, 12.146], [10.368, 8.392, 16.953], [5.445, 4.892, 13.816], [8.818, 8.192, 14.871]]}, "structure_after_r2SCAN": {"cell_angstrom": [10.5, 10.5, 28.0], "elements": "O Si O Si O O O Si Si Si Si O O O O O O O Si O O O O O O O O Si Si O O O Si Si Si Si O O O O O Si O Si Si O O Si O O O Si Si Si O O Si O O O O O O O O O O Si Si O O Si O O O O Hf O Hf O Hf O O O O O O O Hf O O O O Hf O Hf Hf Hf Hf Hf O O O O O O O O Hf Hf O O O O O O O O Hf Hf O O Hf O Hf O O Hf O Hf O Hf O O Hf O Hf O Hf Hf O Hf O O O O O O O O Ta O Ta Ta O O O Ta", "tags": "11100011011101111000110011011101001011001111000111100000000100000100000112211211111112122112122122112222121111211122211212222222211211212212112211111111111111", "positions_angstrom": [[8.434, 5.336, 12.563], [1.924, 2.106, 13.521], [6.21, 2.648, 9.448], [8.991, 2.382, 6.284], [5.299, 9.043, 7.183], [9.316, 6.219, 5.198], [1.071, 0.742, 13.312], [6.75, 9.234, 12.264], [4.609, 7.704, 7.766], [1.894, 4.372, 11.485], [4.906, 3.195, 10.196], [1.884, 0.078, 10.268], [9.418, 9.768, 7.546], [7.224, 0.232, 11.888], [6.891, 5.869, 9.639], [3.16, 5.022, 12.279], [4.453, 4.7, 9.601], [3.86, 3.095, 8.072], [1.38, 1.75, 6.643], [6.755, 5.609, 5.191], [1.419, 2.952, 14.796], [4.756, 7.579, 9.362], [10.026, 8.776, 5.197], [5.055, 3.831, 5.932], [5.303, 3.59, 11.708], [8.483, 1.333, 9.881], [8.08, 2.36, 7.638], [4.792, 4.988, 12.391], [9.481, 4.756, 11.458], [7.929, 8.564, 13.237], [10.437, 7.407, 7.396], [3.462, 1.605, 13.724], [5.292, 5.45, 5.864], [2.692, 6.386, 6.215], [2.784, 1.053, 9.358], [8.342, 5.941, 8.824], [5.273, 6.334, 11.656], [9.359, 5.315, 9.901], [0.071, 2.704, 6.557], [8.96, 0.892, 5.58], [2.011, 4.348, 9.816], [1.256, 9.658, 13.521], [9.294, 3.15, 11.505], [0.737, 9.594, 10.799], [9.948, 10.167, 6.048], [8.339, 5.241, 7.383], [8.464, 3.611, 5.365], [7.342, 1.662, 8.859], [10.033, 10.45, 11.442], [1.347, 8.845, 12.112], [3.66, 2.096, 10.287], [4.161, 2.634, 6.55], [5.199, 0.071, 7.698], [8.218, 5.172, 5.764], [0.951, 0.298, 6.045], [2.693, 2.35, 5.878], [10.4, 7.28, 5.765], [2.547, 5.174, 7.308], [3.906, 0.121, 8.677], [0.046, 8.635, 9.693], [8.208, 7.57, 8.665], [5.4, 6.366, 7.231], [3.919, 6.022, 5.181], [6.625, 0.3, 8.406], [1.715, 1.569, 8.207], [10.46, 9.138, 14.41], [4.995, 1.237, 6.572], [9.597, 8.398, 8.396], [3.162, 4.442, 8.636], [3.12, 7.67, 7.109], [1.366, 6.71, 5.364], [5.932, 6.978, 10.35], [1.82, 7.224, 16.099], [1.628, 9.935, 22.773], [1.629, 6.437, 22.777], [5.075, 4.779, 17.004], [3.782, 4.642, 18.612], [1.626, 2.934, 22.773], [7.468, 5.203, 14.294], [10.025, 6.504, 18.749], [6.477, 3.304, 17.59], [2.506, 3.506, 17.717], [5.167, 9.634, 19.09], [5.31, 6.461, 19.116], [-0.086, 4.465, 16.957], [4.033, 4.687, 20.764], [7.045, 6.916, 15.302], [9.282, 4.693, 20.762], [2.779, 8.186, 22.349], [6.607, 1.384, 17.02], [4.703, 10.305, 16.052], [9.286, 8.185, 20.764], [9.48, 1.728, 16.708], [2.775, 1.185, 22.346], [6.554, 1.188, 20.96], [0.218, 6.434, 16.652], [0.193, 9.935, 21.244], [5.444, 6.437, 21.248], [6.221, 9.831, 17.432], [9.109, 8.51, 18.702], [9.279, 1.192, 20.761], [1.308, 4.687, 20.959], [9.319, 9.939, 22.712], [9.317, 2.94, 22.713], [7.623, 5.126, 17.742], [9.321, 6.437, 22.719], [6.682, 8.307, 10.95], [7.888, 10.21, 18.657], [1.574, 9.28, 16.384], [9.298, 4.474, 18.67], [6.558, 4.688, 20.958], [7.409, 8.002, 17.765], [0.05, 2.84, 19.055], [2.539, 9.493, 14.507], [4.029, 1.186, 20.763], [6.88, 6.436, 22.776], [4.07, 9.938, 22.721], [-0.111, 10.023, 19.112], [7.915, 1.531, 15.331], [8.025, 1.187, 22.345], [2.468, 9.093, 18.132], [4.07, 6.434, 22.717], [8.029, 8.186, 22.348], [1.313, 8.186, 20.957], [2.775, 4.684, 22.347], [6.877, 2.939, 22.774], [6.56, 8.185, 20.959], [5.44, 2.938, 21.247], [6.879, 9.936, 22.774], [9.215, 1.213, 18.663], [1.447, 0.717, 16.639], [5.441, 9.936, 21.248], [7.992, 2.887, 18.864], [9.454, 6.543, 15.081], [0.19, 2.937, 21.244], [7.503, 3.556, 15.467], [8.027, 4.687, 22.347], [1.304, 1.186, 20.957], [1.038, 2.633, 16.717], [0.192, 6.438, 21.248], [5.212, 3.186, 19.087], [6.201, 6.504, 17.175], [4.035, 8.192, 20.766], [4.067, 2.936, 22.716], [6.15, 1.233, 14.292], [0.518, 5.156, 11.832], [7.803, 9.805, 15.735], [5.349, 9.359, 13.092], [8.889, 1.521, 13.647], [4.848, 8.022, 17.092], [3.835, 8.018, 18.738], [2.774, 6.426, 18.733], [4.643, 0.221, 14.281], [8.823, 1.294, 11.763], [1.737, 2.883, 12.109], [10.064, 8.463, 16.846], [5.584, 5.006, 13.802], [8.716, 8.356, 14.914]]}, "run_times": ["melt and quench of 2 cells with the learned potential PET-MAD, 64 runs (158 atoms): 1,997 to 5,531 s each on 4 vCPUs (AMD EPYC, Intel Xeon).", "r²SCAN relaxation, 128 runs (158 atoms): 118 to 1,079 s each on 16 vCPUs (AMD EPYC, Intel Xeon).", "HSE06 single point, 4 runs (158 atoms): 459 to 984 s each on 16 vCPUs (AMD EPYC, Intel Xeon)."]}